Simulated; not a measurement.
{"formula": "TbZrSb", "space_group": "I4/mmm", "property": "optical response and colour of a metal", "method": {"name": "r²SCAN+rVV10", "program": "our DFT code", "known_error": "In our tests on 21 metals, its reflectance near 633 nm missed the measured one by 4 percentage points in the median, but by 19 to 28 in copper, TiN and AuAl₂, and in an earlier test by 38 in VN."}, "notes": ["The spectrum is that of independent particles, without local fields or spin–orbit coupling. The free electrons' damping isn't calculated, but taken as 0.1 eV. The transitions between bands are smeared by 0.1 eV, and their lifetimes, which would smooth peaks and dips, are left out.", "A reflectance is a flat surface's at normal incidence, and the colour is that of its mirror reflection in daylight. They and ε are means over polarisations. The film is free-standing and has that mean ε, and the sunlight is AM1.5G. The sphere is far smaller than the wavelength, and a value for a range is a mean over photon energy.", "The 4f electrons of Tb are held in the core, so every transition from or to them is missing.", "The lowest plasmon is taken as the first energy at which ε₁ rises through zero with an ε₂ under 2, or under 5 if that zero is sharp. The strongest peak of energy loss can lie far higher. Over 8 eV ε₁ often grazes zero, so the plasmon can be many eV wide, and another zero could have counted. Its energy hasn't been tested against measurement.", "The remaining notes are on the crystal's structure and ground state.", "Tb is calculated as trivalent, with its 4f electrons held in the core, so their moment and levels are left out. Its PAW file is pslibrary's, regenerated with an added f projector that was set by agreement with VASP.", "The ground state's values with spin–orbit coupling are our DFT code's without it, plus the changes that VASP finds in r²SCAN, since our DFT code can't add it with our PAW files that hold 4f electrons in the core."], "values": {"unscreened_plasma_energy_of_free_electrons_eV": 3.29, "least_unscreened_plasma_energy_over_polarisations_eV": 2.64, "polarisation_of_plasmon_and_onset": "across c", "lowest_plasmon_eV": 16.22, "interband_onset_eV": null, "reflectance_percent": {"450 nm": 43, "550 nm": 42, "633 nm": 45, "650 nm": 45}, "permittivity_at_633_nm": {"ε1": 3.2, "ε2": 14}, "interband_ε2": {"0.5 eV": 45, "0.75 eV": 33, "1 eV": 24, "1.25 eV": 15, "1.5 eV": 14, "2 eV": 14, "3 eV": 12, "5 eV": 9.9}, "colour_CIELAB": {"L*": 72, "a*": 2, "b*": 0, "C*": 2}, "sunlight_absorbed_by_an_opaque_piece_percent": 50, "daylight_through_a_10_nm_film_percent": 33, "width_of_hyperbolic_range_eV": 0.0, "absorption_of_a_small_sphere_in_water_um2_per_um3": {"400 to 700 nm": 16, "700 to 1350 nm": 7.9}, "mean_interband_ε2_from_800_to_2500_nm": 24}, "structure": {"cell": {"a": 4.258, "c": 16.629}, "sites": [["Tb", "4e", 0, 0, 0.177], ["Zr", "4c", 0, 0.5, 0], ["Sb", "4e", 0, 0, 0.3675]], "relaxed_in": "r²SCAN+rVV10", "starting_structure": "a calculated one from the Materials Project"}, "ground_state": {"method": "r²SCAN+rVV10", "program": "our DFT code", "energy_above_hull_meV_per_atom": 0, "magnetic_order_without_4f_moments": "none"}, "notes_on_the_results": {"notes": ["The free electrons' plasma energy is 3.29 eV (3.6 across c and 2.6 along c). The plasmon is given for light polarised across c, where the crystal conducts best. That polarisation's ε₁ first rises through zero at 1.46 eV, but with an ε₂ of 13 that is too damped to count as a plasmon. The lowest zero that is sharp, or has little loss, is the plasmon at 16.22 eV.", "Up to 8 eV, the mean ε₂ of the transitions between bands has a local peak of 11 at 4.8 eV. For light polarised across c, the ε₂ of the transitions between bands is already over 1 at 0.3 eV, the lowest energy that is looked at, so no onset is given. A clear window, in which it stays under 1 just above the plasmon, is looked for only where the plasmon lies under 5 eV.", "At 633 nm, depending on the polarisation, it reflects 47% across c and 42% along c, a contrast of 4 points by the unrounded values.", "Between 0.5 and 5 eV, a small sphere of it in water absorbs with its most prominent peak at 3.36 eV, where its cross-section for each volume is 34 μm² per μm³ and ε is 0.26 + 7.1i for the polarisation that absorbs most. By 5 eV that cross-section has risen further, to 47. The sphere's plasmon needs ε₁ near −3.5 and a small ε₂.", "From 0.81 eV to 1.46 eV, ε₁ is negative for one polarisation and positive for another, and that is the widest of several such stretches. But to count as hyperbolic it has to be larger in size than ε₂ in both, and no such range is 0.05 eV wide. Within that stretch it comes nearest at 1.16 eV, where ε is −11 + 17i across c and 5.3 + 18i along c."]}, "run_times": {"this_property": ["Our DFT code, r²SCAN+rVV10 single point with independent-particle optics (6 atoms, 400 k-points, 63 empty bands): 8.1 min on 4 vCPUs (AMD EPYC)."]}}